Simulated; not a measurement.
{"formula": "Ca4GeP4", "space_group": "P4_2/nmc", "property": "point defect", "of": {"defect": "Ge vacancy"}, "method": {"name": "HSE06 supercell at one k-point, with the atoms held where r²SCAN left them after a search in PBEsol, and corrected for its size", "program": "VASP 6.6.1, with our DFT code for the band gap and the permittivities, our DFT code for the step to the valence-band top, and pydefect 0.10.1 for the correction", "known_error": "This sort of defect wasn't checked systematically, but donors' levels deeper than 0.1 eV were 0.3 eV from measured ones on average, and anion vacancies' 0.5 eV. Any check of this hybrid's levels against measurement, here or in the notes, used r²SCAN's step from the supercell's highest filled level to the valence-band top. None was repeated with the hybrid's own step, which is used here. That step is calculated in our DFT code, and is taken to be the same in VASP."}, "notes": ["Charges from +4 to −4 were calculated, in a supercell of 54 atoms whose images lie 10.4 Å apart. There, at one mean-value k-point, away from Γ, VASP relaxed 54 defect structures with PBEsol, and then, with r²SCAN, the best at each charge that the defect held. A relaxation stops, often at its first step in the second functional, once it is predicted to gain under 4 meV more in the first or 8 meV in the second, and that gain is counted. One that runs out of steps may have up to 50 meV left. The size correction (after Kumagai and Oba) uses a static permittivity of 15.6 to 17.4 by axis, from our DFT code's perturbation theory with r²SCAN. That functional gives this crystal a direct gap of only 0.42 eV, so the permittivity is a rough one, from a coarse k-mesh that avoids the points of high symmetry.", "At a charge of −2 or above, the vacancy's holes can bond the anions around it in many ways. So further starting structures brought those anions together, or moved one towards the empty site. The most promising new structures, if any, were also relaxed in r²SCAN, and count where it finds them clearly lower. A still lower one isn't ruled out."], "caution": "Some of these results are doubtful; see the notes after them.", "structure": {"origin_choice": 2, "cell": {"a": 8.295, "c": 6.191}, "sites": [["Ca", "8g", 0.25, 0.0184, 0.5696], ["Ge", "2a", 0.75, 0.25, 0.75], ["P", "8g", 0.25, 0.517, 0.0369]], "relaxed_in": "r²SCAN", "starting_structure": "a calculated one from the Alexandria database"}, "values": {"host_band_gap_eV": 0.81, "stable_charges": [2, 0], "further_charges_may_be_stable": true, "transition_levels": [{"charges": "+2/0", "above_valence_band_eV": 0.68, "below_conduction_band_eV": 0.12}]}, "ground_state": {"method": "r²SCAN", "program": "our DFT code", "energy_above_hull_meV_per_atom": 26, "magnetic_order": "none"}, "notes_on_the_results": {"notes": ["VASP then ran HSE06 on eight of the defect's structures and on the perfect cell, with the atoms held. Those are the states that were stable in r²SCAN or might become so, and the hybrid hasn't tested any other charge. The valence-band top is the perfect cell's highest level, moved by HSE06's own step from its k-point to the true top, and the gap of 0.8 eV is HSE06's by our DFT code. The step from the perfect cell's highest filled level to the valence-band top is 0.15 eV, by two HSE06 runs in our DFT code on r²SCAN's structures: the perfect supercell at its one k-point, and the crystal's own cell on a k-mesh. Having only one k-point shifts that level, usually downwards through the exact exchange, and counting the step from it cancels that error.", "A hybrid can put a charge's structures and spins in another order than r²SCAN does, and tends to favour bonds between anions. So any other one that r²SCAN had relaxed was to be repeated too, if by r²SCAN's differences of energy it would come within 0.2 eV of being stable in HSE06, within 0.5 eV at a charge that HSE06 hadn't yet run, or within 0.8 eV where it has more such bonds than r²SCAN's choice. None came so near.", "As the Fermi level rises through the gap, the defect's charge goes from +2 to 0. (+2/0) lies 0.68 eV above the valence-band top and 0.12 eV below the conduction-band bottom. It takes more than one electron at once, but there the charge +1 lies 0.01 eV higher by a hydrogen-like estimate, so near that a negative U isn't shown. No negative state was found to be stable in the gap (though the crossing (0/−2) lies only 0.23 eV inside the conduction band).", "Counting from the valence-band top, the study from r²SCAN's energies, in the same gap, has (+2/0) at 0.67 eV.", "At a charge of 0, one P atom nearby moves 1.7 Å towards the site, and then has 2 P at 2.26 Å and 1 Ca at 2.69 Å. At a charge of +2, one P atom nearby moves 2.4 Å, into the empty site, and then has 3 P at 2.21 to 2.24 Å.", "At a charge of +2 it has in effect become P on Ge's site beside a vacancy of P. No barrier to that change was calculated, so a plain vacancy may persist, with other levels. Only the nearest neighbours are listed, so longer bonds may be left out.", "The remaining notes are on the crystal's structure and ground state.", "The crystal lies 26 meV per atom above another structure of this formula, one built by analogy with a form of Ca₄SiP₄, in space group P-43n.", "In r²SCAN, a gap as narrow as this crystal's is often half the real one, or less."]}, "run_times": {"this_property": ["Our DFT code, r²SCAN single point (18 atoms, 24 k-points): 12 s on 4 vCPUs (AMD EPYC).", "Our DFT code, HSE06 single point with band energies (18 atoms, 54 k-points, bands at 2 k-points): 2.9 min on 16 vCPUs (AMD EPYC).", "Our DFT code, r²SCAN single point with band energies (18 atoms, 54 k-points, bands at 4 k-points): 13 s on 4 vCPUs (AMD EPYC).", "Our DFT code, r²SCAN DFPT permittivity and Born charges with their ground state (18 atoms, 36 k-points): 2.4 min on 16 vCPUs (AMD EPYC).", "Our DFT code, r²SCAN DFPT Γ-point phonons with their ground state (18 atoms, 36 k-points): 11 min on 16 vCPUs (AMD EPYC).", "pydefect, finite-size charge corrections, 58 runs: 2 to 4 s each on 4 vCPUs, summing to 2.1 min.", "Our DFT code, HSE06 single point of the perfect supercell for the step to the valence-band top (54 atoms, 1 k-point): 23 s on 16 vCPUs (Intel Xeon).", "Our DFT code, HSE06 single point with band edges for the step to the valence-band top (18 atoms, 36 k-points): 25 s on 16 vCPUs (Intel Xeon).", "Its runs, timed or not, include those on the perfect crystal, and the semilocal search for the defect's structures."]}}